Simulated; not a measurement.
{"material": "Ni₃Sn₂", "family": "alloyed compounds of solder joints and wire bonds", "design": {"compound": "Ni3Sn2", "pad_additive": "none", "pad_percent": 10, "solder_additive": "none", "solder_percent": 50}, "formula": "Ni3Sn2", "started_from": "a structure of the plain compound from a list of calculated crystals, which a learned potential may have relaxed", "space_group_of_that_start": "Pnma", "method": "r²SCAN, at 0 K, with the cell and atoms relaxed and without spin–orbit coupling", "check_against_measurements": {"summary": "For plain compounds the change of volume passed its check against diffraction, where differences between two missed by 1.6 percentage points (root mean square, 106 crystals), or 2.1 for those of Fe and Co (19). So did an additive's effect on it in alloys without Fe or Co, missing by 0.8 in 10 series. The heat was compared with calorimetry on 52 crystals, and on 11 additions, whose effects it missed by 3.7 kJ for each mole of atoms, against a bar of 2.5, and the energy above rivals is unchecked.", "properties": {"change of volume": {"bar": "missed, with an error in an additive's effect of 1.01 percentage points in alloys with Fe or Co, the only ones that missed, against a bar of 1 and 1.7 for predicting no change", "least_change_taken_as_resolved": "2.2 percentage points"}, "heat of reaction": {"bar": "missed, with an error in a change of 11 kJ for each mole of atoms, against a bar of 8 and 27 for predicting no change", "least_change_taken_as_resolved": "11.1 kJ/mol of atoms"}}}, "warnings": "The compound is in the lowest of the ordered structures that were tried, which isn't always the one that is known, and it may form only when hot or under pressure. Most measured compounds of Cu, Ni, Fe and Co give out more heat than is calculated, so a positive heat needn't mean that one doesn't form. The rivals are the elements and a list of binary compounds, calculated in the same way, with no solid solutions or ternary compounds. Phonons aren't tested.", "volume_change_on_forming_from_the_solid_elements_percent": -14.33, "heat_of_formation_kJ_per_mole_of_atoms": -25.65, "energy_above_its_rivals_kJ_per_mole_of_atoms": -3.74, "rivals_lowest_mixture_by_shares_of_the_atoms": {"Ni3Sn": 0.4, "NiSn": 0.6}, "largest_move_of_an_atom_on_relaxing_angstrom": 0.01, "largest_strain_of_the_cells_shape_percent": 0.0, "passes_the_test_of_stability": true, "test_of_stability": "On relaxing, no atom moves by over 0.6 Å and the cell's shape strains by at most 12%. The crystal also lies at most 5 kJ for each mole of atoms above its rivals, or, if the compound without additives already lies above its own rivals, at most 5 kJ more than that.", "volume_cubic_angstrom_per_atom": 14.852, "density_g_per_cm3": 9.246, "structure_before_relaxing": {"cell_angstrom": [[7.1622, 0.0, 0.0], [0.0, 5.2119, 0.0], [0.0, 0.0, 8.1908]], "symbols": ["Ni", "Ni", "Ni", "Ni", "Ni", "Ni", "Ni", "Ni", "Ni", "Ni", "Ni", "Ni", "Sn", "Sn", "Sn", "Sn", "Sn", "Sn", "Sn", "Sn"], "fractional_positions": [[0.40805, 0.75, 0.87307], [0.59195, 0.25, 0.12693], [0.73615, 0.9958, 0.87527], [0.26385, 0.4958, 0.12473], [0.76385, 0.0042, 0.37527], [0.76385, 0.4958, 0.37527], [0.26385, 0.0042, 0.12473], [0.73615, 0.5042, 0.87527], [0.23615, 0.9958, 0.62473], [0.90805, 0.75, 0.62693], [0.23615, 0.5042, 0.62473], [0.09195, 0.25, 0.37307], [0.06071, 0.75, 0.90343], [0.59639, 0.75, 0.1408], [0.40361, 0.25, 0.8592], [0.90361, 0.25, 0.6408], [0.09639, 0.75, 0.3592], [0.56071, 0.75, 0.59657], [0.93929, 0.25, 0.09657], [0.43929, 0.25, 0.40343]]}, "structure_after_relaxing": {"cell_angstrom": [[7.0932, 0.0, 0.0], [0.0, 5.1598, 0.0], [0.0, 0.0, 8.1159]], "symbols": ["Ni", "Ni", "Ni", "Ni", "Ni", "Ni", "Ni", "Ni", "Ni", "Ni", "Ni", "Ni", "Sn", "Sn", "Sn", "Sn", "Sn", "Sn", "Sn", "Sn"], "fractional_positions": [[0.40771, 0.75, 0.87244], [0.59229, 0.25, 0.12756], [0.73564, 0.99584, 0.87589], [0.26436, 0.49584, 0.12411], [0.76436, 0.00416, 0.37589], [0.76436, 0.49584, 0.37589], [0.26436, 0.00416, 0.12411], [0.73564, 0.50416, 0.87589], [0.23564, 0.99584, 0.62411], [0.90771, 0.75, 0.62756], [0.23564, 0.50416, 0.62411], [0.09229, 0.25, 0.37244], [0.0605, 0.75, 0.90369], [0.59614, 0.75, 0.14067], [0.40386, 0.25, 0.85933], [0.90386, 0.25, 0.64067], [0.09614, 0.75, 0.35933], [0.5605, 0.75, 0.59631], [0.9395, 0.25, 0.09631], [0.4395, 0.25, 0.40369]]}, "unused_percentage": "Where the design's additive is \"none\", nothing is added, and the percentage beside it has no effect.", "run_times": ["r²SCAN relaxation of the cell, 2 runs (20 atoms): 129 to 450 s each on 16 vCPUs (AMD EPYC).", "r²SCAN bands in the DFT code (20 atoms): 32 s on 16 vCPUs (AMD EPYC)."]}